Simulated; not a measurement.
{"formula": "Fe7Pd6", "space_group": "Pbam", "property": "Bader charges", "method": {"name": "r²SCAN, with Bader's analysis of the density", "program": "our DFT code", "known_error": "In our tests on over 100 crystals, our DFT code's and VASP's mean charges of an element differed by 0.01 e in the median, and by about 0.3 e at most, in perchlorates, where our DFT code's match a calculation with all the electrons."}, "notes": ["Sites are numbered by element in the order of the structure's list, and are given only where an element's atoms differ by 0.05 e or more.", "A Bader charge is not an oxidation state: in a salt it's usually smaller, and in an alloy it also counts how the atoms share the space.", "Our own script averages the atoms' charges, and gives any maximum of the density on a bond between two like atoms of a non-metal or metalloid to those atoms.", "Electrons between the atoms, as in an electride, count as an atom's unless the density has a maximum there.", "The remaining notes are on the crystal's structure and ground state.", "r²SCAN puts the magnetic metals Cr, Fe and Co too low in energy beside many of their compounds, so one that has been made can seem unstable, most of all where that element is among its competing phases.", "r²SCAN can give a metal moments that are too large, or that the real one lacks, and can choose the wrong order."], "values": {"mean_charges_e": {"Fe": 0.34, "Pd": -0.4}, "charges_of_unlike_sites_e": {"Fe1": 0.25, "Fe2": 0.3, "Fe3": 0.38, "Pd1": -0.41, "Pd2": -0.42, "Pd3": -0.36}, "mean_basin_volumes_Å3": {"Fe": 10.9, "Pd": 16.6}}, "structure": {"cell": {"a": 7.924, "b": 9.066, "c": 4.894}, "sites": [["Fe", "2a", 0, 0, 0], ["Fe", "4g", 0.0856, 0.2591, 0], ["Fe", "8i", 0.1629, 0.8152, 0.255], ["Pd", "4g", 0.1682, 0.5458, 0], ["Pd", "4h", 0.0467, 0.3675, 0.5], ["Pd", "4h", 0.1514, 0.0825, 0.5]], "relaxed_in": "r²SCAN", "starting_structure": "a calculated one from the Open Quantum Materials Database"}, "ground_state": {"method": "r²SCAN", "program": "our DFT code", "energy_above_hull_meV_per_atom": 63, "magnetic_order": "ferromagnetic"}, "run_times": {"this_property": ["Our DFT code, r²SCAN single point with Bader charges (26 atoms, 240 k-points, spin-polarised): 2.7 min on 16 vCPUs (AMD EPYC)."]}}